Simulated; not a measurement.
{"formula": "Sr2NiPd3As4", "space_group": "P-4m2", "property": "plasma frequency and Fermi velocity", "method": {"name": "r²SCAN", "program": "The DFT code and BoltzTraP2 26.3.1", "known_error": "In our tests on 28 metals, its plasma frequencies missed the measured ones by 13% in the median and were mostly too high, most of all in the magnets Fe and FeSn, at 1.7 and 2.6 times the measured."}, "notes": ["BoltzTraP2 interpolated the bands from 660 irreducible k-points. The sums over the Fermi surface are at 300 K, without spin–orbit coupling. The plasma frequency is Drude's, unscreened. All electrons are taken to have one mean free path λ, which isn't calculated. Correlations that make electrons heavier are left out."], "values": {"plasma_frequency_eV": 3.96, "rms_fermi_velocity_1e5_m_per_s": 4.66, "resistivity_times_mean_free_path_1e-16_ohm_m2": 17.1, "lowest_plasma_frequency_eV": 1.64, "highest_plasma_frequency_eV": 4.71, "resistivity_times_mean_free_path_along_best_axis_1e-16_ohm_m2": 12.3, "resistivity_times_mean_free_path_along_worst_axis_1e-16_ohm_m2": 80.4}, "structure": {"cell": {"a": 4.41, "c": 10.002}, "sites": [["Sr", "2g", 0, 0.5, 0.2482], ["Ni", "1a", 0, 0, 0], ["Pd", "1b", 0.5, 0.5, 0], ["Pd", "2g", 0, 0.5, 0.6253], ["As", "1c", 0.5, 0.5, 0.5], ["As", "1d", 0, 0, 0.5], ["As", "2g", 0, 0.5, 0.8792]], "relaxed_in": "r²SCAN", "starting_structure": "a calculated one from the Alexandria database"}, "ground_state": {"method": "r²SCAN", "program": "dft", "energy_above_hull_meV_per_atom": 51, "magnetic_order": "none"}, "notes_on_the_results": {"notes": ["The plasma frequency is 4.71 eV in the ab plane and 1.64 along c, with a root mean square of 3.96. On their own k-mesh, these sums have 0.54 states per eV and atom at the Fermi level.", "The resistivity times λ is 12.3 × 10⁻¹⁶ Ω m² in the ab plane and 80.4 along c, with a harmonic mean of 17.1."]}, "run_times": {"this_property": ["r²SCAN single point with band energies (10 atoms, 256 k-points, bands at 50 k-points): 35 s on 4 vCPUs (AMD EPYC).", "r²SCAN single point with band energies, 6 runs (10 atoms, 256 k-points): from 16 s (bands at 126 k-points) to 37 s (bands at 660 k-points) on 16 vCPUs (AMD EPYC), summing to 3.1 min.", "BoltzTraP2, band interpolation and Boltzmann transport, 4 runs (10 atoms): from 6 s (5 bands, 50 irreducible k-points) to 11 s (6 bands, 660 irreducible k-points) on 4 vCPUs (AMD EPYC), summing to 30 s.", "Together these used 54 vCPU-minutes."]}}